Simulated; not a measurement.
{"formula": "LiAlSi2O6", "space_group": "C2/c", "property": "relaxed structure and ground state", "method": {"name": "PBEsol", "program": "dft", "in_general": "The crystal is relaxed with density functional theory in a plane-wave PAW code, using PBEsol, a GGA functional, with spin. DFT starts from a learned potential's guess (PET-MAD or PET-OMat) where that lies near the starting structure, and from the starting structure too where the guess goes far. A few collinear magnetic orders are tried wherever a moment survives, and the relaxation keeps the starting symmetry unless such an order lowers it. All this is at 0 K, for perfectly ordered crystals, without zero-point energy, spin–orbit coupling, a Hubbard U or long-range dispersion forces."}, "structure": {"cell": {"a": 9.527, "b": 8.394, "c": 5.231, "beta": 110.45}, "sites": [["Li", "4e", 0, 0.2269, 0.25], ["Al", "4e", 0, 0.5926, 0.25], ["Si", "8f", 0.2069, 0.094, 0.7432], ["O", "8f", 0.1085, 0.4166, 0.1416], ["O", "8f", 0.1357, 0.2684, 0.7017], ["O", "8f", 0.1437, 0.0174, 0.4357]], "relaxed_in": "PBEsol", "starting_structure": "a measured one from the Crystallography Open Database", "before_relaxation": {"space_group": "C2/c", "cell": {"a": 9.462, "b": 8.392, "c": 5.221, "beta": 110.18}, "sites": [["Li", "4e", 0, 0.2253, 0.25], ["Al", "4e", 0, 0.5933, 0.25], ["Si", "8f", 0.2059, 0.0935, 0.7441], ["O", "8f", 0.1097, 0.4177, 0.1406], ["O", "8f", 0.1353, 0.2671, 0.6995], ["O", "8f", 0.1434, 0.0133, 0.4417]]}}, "values": {"volume_Å3_per_atom": 9.8, "density_g_per_cm3": 3.15, "formation_energy_eV_per_atom": -2.853, "band_gap_eV": 5.47, "least_direct_gap_eV": 5.58, "magnetic_order": "none"}, "measured": ["Measured at 293 K: a = 9.462 Å, b = 8.392 Å, c = 5.221 Å and β = 110.18° (Acta Crystallographica B, 1999; COD 2003129). The relaxed volume is 0.7% larger. In the measured cell, the relaxed fractional coordinates put every atom within 0.05 Å of its measured place."], "notes_on_the_results": {"notes": ["Relaxed LiAlSi₂O₆: space group C2/c, 20 atoms in the primitive cell, 9.80 Å³ per atom, 3.15 g/cm³", "Neighbours: Li has 6 O (2 at 2.08, 2 at 2.23 and 2 at 2.29 Å). Al has 6 O (2 at 1.82, 2 at 1.95 and 2 at 2.00 Å) [AlO₆ octahedron, angles 79 to 100°]. Si has 4 O (1 at 1.60, 2 at 1.64 and 1 at 1.65 Å) [SiO₄ tetrahedron, angles 103 to 117°]. O1 has 1 Si at 1.65 Å, 2 Al at 1.95 and 2.00 Å and 1 Li at 2.08 Å. O2 has 1 Si at 1.60 Å, 1 Al at 1.82 Å (Si–O–Al 149°) and 1 Li at 2.29 Å. O3 has 2 Si at 1.64 Å (138° apart) and 1 Li at 2.23 Å. The shortest Li–Si distance is 2.87 Å, Li–Al 3.02 Å, Al–Al 3.04 Å, Si–Si 3.05 Å and Al–Si 3.11 Å.", "Formation energy: −2.853 eV per atom, from bcc Li (space group Im-3m), fcc Al (space group Fm-3m), Si (space group Fd-3m) and O₂ molecules.", "Magnetism: no moments survive from a start with parallel spins.", "Band gap (PBEsol): 5.47 eV, indirect, from the zone-boundary point k = (1, 0, 0) to Γ. The least direct gap is 5.58 eV, at Γ. Here k is in the reciprocal axes of the conventional cell."]}, "run_times": {"this_calculation": ["PBEsol single point, 2 runs (20 atoms): 13 s (224 k-points) and 14 s (48 k-points, spin-polarised) on 4 vCPUs (Intel Xeon).", "PBEsol relaxation (20 atoms, 48 k-points, 8 steps): 34 s on 4 vCPUs (Intel Xeon).", "PBEsol single point with band energies (20 atoms, 48 k-points, bands at 105 k-points): 4 s on 16 vCPUs (AMD EPYC).", "PBEsol single point with band energies (20 atoms, 48 k-points, bands at 10 k-points): 5 s on 4 vCPUs (Intel Xeon).", "Together these used 5.5 vCPU-minutes."]}}